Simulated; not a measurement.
{"formula": "LaAlF6", "space_group": "Fm-3m", "property": "electric field gradients and quadrupole couplings", "method": {"name": "r²SCAN", "program": "dft", "known_error": "In our tests on 74 crystals, 83 quadrupole couplings of various elements lay typically 10% from the measured ones, and within 25% four times in five, though small ones can be far off."}, "notes": ["The gradients are for atoms at rest. Vzz is the tensor's principal value of largest size.", "The remaining notes are on the crystal's structure and ground state.", "The gap of a halide in r²SCAN is typically 25 to 35% too narrow, by our tests."], "structure": {"cell": {"a": 8.28}, "sites": [["La", "4a", 0, 0, 0], ["Al", "4b", 0.5, 0.5, 0.5], ["F", "24e", 0.2817, 0, 0]], "relaxed_in": "r²SCAN", "starting_structure": "a calculated one from the Alexandria database"}, "values": {"sites": {"La": {"Vzz_1e21_V_per_m2": 0.0}, "Al": {"Vzz_1e21_V_per_m2": 0.0}, "F": {"Vzz_1e21_V_per_m2": 7.52, "asymmetry": 0.0, "Vzz_axis": "along ⟨100⟩ (towards a neighbouring Al)"}}}, "ground_state": {"method": "r²SCAN", "program": "dft", "energy_above_hull_meV_per_atom": 88, "magnetic_order": "none"}, "notes_on_the_results": {"notes": ["Among the atoms of F, Vzz lies along 3 different directions.", "By Löwdin's projections, F's p orbital along the axis of Vzz holds 1.81 electrons, and the two across it 1.92 each on average. These counts move charge from anions to cations, so they compare only between sites with like neighbours, and to about 0.03 electron. In our tests an imbalance of under 0.2 electron followed the gradient poorly."]}, "run_times": {"this_property": ["r²SCAN single point with electric field gradients (8 atoms, 7×7×7 k-mesh): 5 s on 4 vCPUs (AMD EPYC).", "r²SCAN single point (8 atoms, 7×7×7 k-mesh): 4 s on 4 vCPUs (AMD EPYC).", "Together these used 36 vCPU-seconds."]}}